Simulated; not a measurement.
{"material": "amorphous Sb₃₈As₂₀Te₄₂", "nominal_atomic_percent": {"As": 20.0, "Sb": 38.0, "Te": 42.0}, "how_its_cells_were_made": "A learned potential (a NEP) cooled 6 melts of about 100 atoms (starting temperature 1200 K) at 0.7 to 6.3 K/ps, under 0.3 GPa, and another, PET-MAD, annealed them. VASP, in r²SCAN+rVV10 without spin, then relaxed each glass's atoms and volume at 0 K. The melts were cooled under a load, which was chosen to bring six trial glasses near their measured densities. So fast a quench leaves more disorder than a real glass has, and the composition may really crystallise or unmix.", "cells": 6, "density": {"method": "The volume that VASP's r²SCAN+rVV10 gave after the learned potential's quench.", "known_error": "It was about 4% under the measured density in 32 chalcogenide glasses and films.", "g_per_cm3": 5.78}, "thermal_conductivity": {"method": "Calculated by the harmonic theory of Allen and Feldman, in r²SCAN+rVV10 without spin, by our plane-wave PAW DFT code. That relaxed each cell's atoms again at its volume, to 0.003 eV/Å, and found its force constants by perturbation theory, at 300 eV and Γ. They were interpolated to 4×4×4 wavevectors, with the long-ranged forces of the Born charges. Those forces are left out in cells 1, 2, 4, 5 and 6, and the levels there are smeared by 0.05 eV. A mode's diffusivity sums its couplings to the others by the heat flux, and we gave that sum's delta function a Gaussian's standard deviation of 0.29 meV, which is four spacings of the lower half of the modes. The modes have Bose–Einstein statistics, and the structure is frozen at every temperature. Anharmonicity, the long free paths of sound waves, any electrons' heat and a film's interfaces are left out.", "known_error": "It usually reads low, and it failed its check on changes. For about 35 chalcogenide glasses and films at room temperature, it gave a median of about 0.75 of the measured value, and 0.6 to 1.15 for eight in ten. Most bulk selenides read about 0.7, as did Ge₂Sb₂Te₅, the best-measured film, while one laboratory's films and two Te-rich glasses mostly read high. It followed the changes among bulk Ge–Ga–Se glasses, but among like tellurides it did worse than assuming none. Other temperatures are unchecked, and many such glasses soften or crystallise below 600 K.", "numerical_tests": "In tests on about ten chalcogenide cells, another k-point moved the value at 300 K by up to 4%, and the recommended 500 eV by about 1% at most. Leaving out the Born charges' forces lowered it by 2 to 6%. VASP's force constants, with our own sum, gave 7% more in one cell. Twice the atoms moved GeSe₂'s by −1 ± 3%.", "cautions": ["Some of these results are doubtful; see the notes after them."], "at_300_k_w_per_m_k": 0.153, "its_standard_error_over_the_cells": 0.003, "by_cell_at_300_k_w_per_m_k": {"1": 0.157, "2": 0.161, "3": 0.143, "4": 0.155, "5": 0.147, "6": 0.153}, "thermal_diffusivity_at_300_k_mm2_per_s": 0.125, "by_temperature_w_per_m_k": {"100 K": 0.144, "150 K": 0.149, "200 K": 0.151, "250 K": 0.152, "300 K": 0.153, "400 K": 0.153, "500 K": 0.154, "600 K": 0.154}, "notes_on_the_results": {"cautions": ["In cells 3, 4 and 6, some interpolated modes away from Γ are imaginary, and are left out.", "In cell 3, halving or doubling the Gaussian changes the value at 300 K by 21%.", "In cell 3, halving or doubling the Gaussian changes the value at 100 K by 22%.", "Cell 2: Its response to a field was very uneven, or off by over 10% by the program's estimate, so it was run again without the field.", "Cell 6: Its response to a field was very uneven, or off by over 10% by the program's estimate, so it was run again without the field."]}}, "minimum_thermal_conductivity": {"method": "Cahill and Pohl's formula, for comparison, with the speeds of sound from Voigt's averages of VASP's r²SCAN+rVV10 elastic constants. For those a learned potential proposed how the ions follow a strain.", "known_error": "It reads high. For about 35 chalcogenides, the value at 300 K was a median 1.3 times the measured one, and 1.1 to 2.1 for eight in ten. Such cells' Young's moduli average about 14% under the measured ones, so the speeds are probably a little low.", "longitudinal_and_transverse_speeds_km_per_s": [2.28, 1.23], "at_300_k_w_per_m_k": 0.25, "at_high_temperature_w_per_m_k": 0.26}, "thermodynamics": {"method": "Our harmonic sums over the same r²SCAN+rVV10 modes of our DFT code, at constant volume.", "known_error": "They weren't checked against measurements. They leave out anharmonicity, expansion, the glass transition and the configurational entropy.", "heat_capacity_j_per_g_k": {"100 K": 0.177, "150 K": 0.197, "200 K": 0.205, "250 K": 0.209, "300 K": 0.211, "400 K": 0.214, "500 K": 0.215, "600 K": 0.216}, "vibrational_entropy_at_300_k_j_per_k_and_mole_of_atoms": 48.1, "zero_point_energy_mev_per_atom": 19.0}, "vibrations": {"method": "Our sums over the same harmonic r²SCAN+rVV10 modes and Allen–Feldman diffusivities of our DFT code, with the cells pooled. A participation ratio is 1 where all atoms share a mode's energy equally.", "known_error": "They weren't checked against measurements. In four cells of various glasses, VASP's wavenumbers agreed within about 5 cm⁻¹ (root mean square). So small a cell describes the lowest band poorly, and overstates a localised mode's participation ratio.", "columns": ["per cent of the modes", "their mean diffusivity in mm²/s", "per cent of the conductivity at 300 K", "their mean participation ratio at Γ", "per cent of the infrared intensity at Γ, by the Born charges of cell 3"], "by_wavenumber_per_cm": {"0 to 20": [3.4, 0.498, 13.8, 0.4, 1.1], "20 to 40": [11.7, 0.282, 27.1, 0.48, 4.2], "40 to 60": [15.8, 0.199, 25.7, 0.48, 9.3], "60 to 80": [14.4, 0.137, 16.1, 0.45, 10.1], "80 to 100": [9.9, 0.086, 6.9, 0.32, 11.4], "100 to 120": [6.3, 0.048, 2.4, 0.17, 14.9], "120 to 140": [7.6, 0.043, 2.6, 0.2, 17.6], "140 to 160": [10.6, 0.04, 3.3, 0.21, 14.1], "160 to 180": [8.3, 0.023, 1.5, 0.15, 9.3], "180 to 200": [5.7, 0.009, 0.4, 0.07, 4.9], "200 to 220": [3.7, 0.005, 0.1, 0.05, 2.1], "220 to 240": [1.9, 0.001, 0.0, 0.03, 1.0], "240 to 260": [0.7, 0.001, 0.0, 0.03, 0.2]}}, "notes_on_the_results": {"remarks": ["3 of the 6 melts showed Bragg peaks at first, and ended amorphous only when cooled again, faster."]}, "run_times": ["r²SCAN+rVV10 relaxation, perturbation theory and Allen–Feldman sums in our DFT code, 5 runs (100 atoms): 2,975 to 3,131 s each on 16 vCPUs (AMD EPYC).", "r²SCAN+rVV10 relaxation, perturbation theory with a field and Allen–Feldman sums in our DFT code, 3 runs (100 atoms): 3,171 to 3,395 s each on 16 vCPUs (AMD EPYC)."]}